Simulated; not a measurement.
{"formula": "TiNb2Mo", "space_group": "Fm-3m", "property": "magnetic ground state among collinear orders", "method": {"name": "r²SCAN", "program": "dft", "known_error": "On metals with no moment on V to Ni or in an f shell in our tests, it told rightly whether a magnet has a net moment or is an antiferromagnet in 4 of 7, gave moments to 7 of 18 that have no magnetic order, and made weak magnets' moments several times too large. Its competing phases and elements may have used any of our builds. Put on one zero, their energies agreed within 0.13 meV per atom in nine of ten, but about one magnetic run in fifty ended in another state."}, "notes": ["The moments are spins alone, and a site's is that within a sphere whose radius is about 0.4 of its atom's shortest bond.", "r²SCAN can give a metal moments that are too large, or that the real one lacks, and can choose the wrong order."], "caution": "Some of these results are doubtful; see the notes after them.", "structure": {"cell": {"a": 6.485}, "sites": [["Ti", "4a", 0, 0, 0], ["Nb", "8c", 0.25, 0.25, 0.25], ["Mo", "4b", 0.5, 0.5, 0.5]], "relaxed_in": "r²SCAN", "starting_structure": "a calculated one from the Alexandria database"}, "values": {"magnetic_order": "antiferromagnetic", "kind_of_order_is_decided_in_this_method": true, "net_moment_μB_per_formula_unit": 0.0, "site_moments_μB": {"Ti": [0.69, -0.69], "Nb": [0.05, -0.05]}, "list_of_orders": [{"order": "the ground state's order (spins opposed in half of the Ti–Ti pairs at 4.59 Å)", "energy_meV_per_magnetic_atom": -0.8}, {"order": "parallel spins", "energy_meV_per_magnetic_atom": 0}, {"order": "no moments", "energy_meV_per_magnetic_atom": 30}]}, "ground_state": {"method": "r²SCAN", "program": "dft", "energy_above_hull_meV_per_atom": 51}, "notes_on_the_results": {"notes": ["By their coarse meshes of k-points, the list's energies can be several meV off.", "Another structure of this formula, one from Alexandria in space group Immm, lies 35 meV per atom below the crystal.", "Spins are opposed in half of the Ti–Ti pairs at 4.59 Å and in all at 6.49 Å. The spins form alternating (111) layers, 3.7 Å apart.", "This is the lowest state found from six collinear starts. The list's distances and energies, per Ti, are from rougher runs with fewer k-points, on the structure relaxed from parallel spins. With the two compared states relaxed and with the full k-points, this state lies 12.6 meV per Ti below parallel spins.", "In its magnetic order, a distortion strains the crystal by up to 1.0%, which is averaged out in the structure that is given."]}}